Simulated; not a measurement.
{"formula": "MoSeS", "space_group": "P-3m1", "property": "point defect", "of": {"defect": "interstitial S"}, "method": {"name": "r²SCAN+rVV10 supercell at one k-point, searched from several starting structures in PBEsol, corrected for its size, and set against HSE06's band edges", "program": "VASP 6.6.1, with our DFT code for the band edges and the permittivity, and pydefect 0.10.1 for the correction", "known_error": "This sort of defect wasn't checked systematically, but donors' levels deeper than 0.1 eV were 0.4 eV from measured ones on average, and anion vacancies' 0.6 eV; formation energies were 0.5 eV off for Schottky and Frenkel pairs, nearly all in halides, and a like calculation of neutral oxygen vacancies was 0.8 eV off."}, "notes": ["Charges from 0 to −2 were calculated, in a supercell of 54 atoms whose images lie 9.7 Å apart. There, at one mean-value k-point, away from Γ, VASP relaxed nine defect structures with PBEsol, and then, with r²SCAN+rVV10, the best at each charge that the defect held. A relaxation stops, often at its first step in the second functional, once it is predicted to gain under 4 meV more in the first or 8 meV in the second, and that gain is counted. One that runs out of steps may have up to 50 meV left. The size correction (after Kumagai and Oba) uses a static permittivity of 6.1 to 15.8 by axis.", "Only its likeliest places were calculated, so a lower one may have been missed. Only the nearest neighbours are listed, so longer bonds may be left out."], "caution": "Some of these results are doubtful; see the notes after them.", "values": {"host_band_gap_eV": 1.29, "stable_charges": [0], "further_charges_may_be_stable": true, "transition_levels": [], "formation_energy_with_fermi_level_at_valence_band_top_eV": {"0": 3.11, "-2": 5.79}, "formation_energy_with_fermi_level_in_mid_gap_eV": 3.11, "growth_for_these_energies": {"favours_the_defect": "most", "chemical_potentials_from_elements_at_0_K_eV": {"S": -0.35}, "in_equilibrium_with": ["the phases into which the crystal would decompose, in its place", "elemental Se", "solid MoS₂ from the Materials Project", "solid Mo₃Se₄S₂ from our own calculations"]}, "opposite_growth": {"chemical_potentials_from_elements_at_0_K_eV": {"S": -1.49}, "in_equilibrium_with": ["the phases into which the crystal would decompose, in its place", "elemental Mo", "solid MoS₂ from the Materials Project"], "adds_to_formation_energy_eV": 1.13}}, "structure": {"cell": {"a": 3.241, "c": 12.871}, "sites": [["Mo", "2c", 0, 0, 0.2375], ["Se", "2d", "1/3", "2/3", 0.3688], ["S", "2d", "1/3", "2/3", 0.1193]], "relaxed_in": "r²SCAN+rVV10", "starting_structure": "a calculated one from the Materials Project"}, "ground_state": {"method": "r²SCAN+rVV10", "program": "our DFT code", "energy_above_hull_meV_per_atom": 16, "magnetic_order": "none"}, "notes_on_the_results": {"notes": ["Aligned by the mean electrostatic potential, HSE06's valence-band top lies 0.25 eV below r²SCAN+rVV10's, and its conduction-band bottom 0.19 eV above r²SCAN+rVV10's, whose gap is 0.86 eV with the supercell's settings. Unless it is said below, a deep level stays put while those edges move, so its depth changes by that edge's shift.", "The defect is neutral at every Fermi level, with no level in the gap. No negative state was found to be stable in the gap (though the crossing (0/−2) lies only 0.04 eV inside the conduction band).", "At a charge of 0, it has 1 Se at 2.03 Å.", "At a charge of −2 it or the atoms near it can rearrange, but the best such structure that was found misses being stable by 0.08 eV where it comes nearest: it has 6 Se at 2.65 to 2.70 Å.", "These energies put the crystal 16 meV per atom above its competing phases of other formulas, which is within the functional's error, so it is taken as level with them, which narrows the chemical potentials' range or fixes them. From its element at 0 K, whatever else that would form, it costs 0.35 eV less.", "At a charge of 0 and −1 at least one starting structure didn't settle, or rearranged the whole cell, and is left out. No run was made at a positive charge, since the search stops where PBEsol shows no level of the defect's own for more holes, so such a state isn't ruled out. Not every starting structure settled in the search for a distortion that traps a hole at a charge of −2, so a lower state at a charge of −1 may have been missed.", "These further numbers aren't settled. A state at a charge of −1 isn't counted, since a carrier is too loosely held for this method to be trusted on its energy. If it is counted, then by r²SCAN+rVV10's own states, at 0, −1 and −2, (0/−1) lies 0.03 eV below the conduction-band bottom. A carrier in a wide orbital is counted from its band edge there, and moves with it from r²SCAN to HSE06. The energy of so spread an electron depends on the cell. At its one k-point, the perfect crystal's lowest empty level lies 0.24 eV above the conduction-band bottom.", "The remaining notes are on the crystal's structure and ground state.", "At its size, the gap in r²SCAN+rVV10 is typically 20 to 40% too narrow, by our tests, and can be under half the real one."]}, "run_times": {"this_property": ["Our DFT code, r²SCAN single point, 2 runs (6 atoms): 4 s (98 k-points) and 16 s (432 k-points) on 4 vCPUs.", "Our DFT code, r²SCAN single point with band energies, 4 runs (6 atoms, 225 k-points): from 3 s (bands at 21 k-points) to 8 s (bands at 31 k-points) on 4 vCPUs, summing to 25 s.", "Our DFT code, HSE06 single point with band energies (6 atoms, 225 k-points, bands at 3 k-points): 1.7 min on 16 vCPUs (Intel Xeon).", "Our DFT code, HSE06 single point (6 atoms, 225 k-points): 18 s on 16 vCPUs (AMD EPYC).", "Our DFT code, r²SCAN DFPT Γ-point phonons, permittivity and Born charges with their ground state (6 atoms, 225 k-points, further k-points of its own for the field's response): 49 s on 4 vCPUs (Intel Xeon 6975P-C).", "pydefect, finite-size charge corrections, 6 runs: 2 to 4 s each on 4 vCPUs, summing to 14 s.", "Its runs, timed or not, include those on the perfect crystal, and any on an element, but not those behind its hull of competing phases."]}}